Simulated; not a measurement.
{"formula": "Ge2SeS", "space_group": "P2_1/m", "property": "point defect", "of": {"defect": "S vacancy"}, "method": {"name": "DD-RSH-CAM supercell at one k-point, with the atoms held where r²SCAN+rVV10 left them after a search in PBEsol, and corrected for its size", "program": "VASP 6.6.1, with our DFT code for the band gap and the permittivities, and pydefect 0.10.1 for the correction", "known_error": "Seven anion vacancies' levels were 0.2 eV from measured ones on average."}, "notes": ["Charges from +2 to 0 were calculated, in a supercell of 48 atoms whose images lie 9.7 Å apart. There, at one mean-value k-point, away from Γ, VASP relaxed seven defect structures with PBEsol, and then, with r²SCAN+rVV10, the best at each charge that the defect held. A relaxation stops, often at its first step in the second functional, once it is predicted to gain under 4 meV more in the first or 8 meV in the second, and that gain is counted. One that runs out of steps may have up to 50 meV left. The size correction (after Kumagai and Oba) uses a static permittivity of 17 to 22 by axis.", "The remaining notes are on the crystal's structure and ground state.", "The gap in r²SCAN+rVV10 is typically 20 to 30% too narrow, by our tests."], "caution": "Some of these results are doubtful; see the notes after them.", "structure": {"cell": {"a": 4.499, "b": 3.708, "c": 10.725, "beta": 90.54}, "sites": [["Ge", "2e", 0.1103, 0.25, 0.3669], ["Ge", "2e", 0.3631, 0.25, 0.8847], ["Se", "2e", 0.5082, 0.25, 0.6536], ["S", "2e", 0.9856, 0.25, 0.1462]], "relaxed_in": "r²SCAN+rVV10", "starting_structure": "an ordered model of a disordered alloy, made by putting other elements into a structure from the Materials Project or the Crystallography Open Database and relaxing it with the learned potential PET-OMat"}, "values": {"host_band_gap_eV": 1.5, "stable_charges": null, "transition_levels": [{"charges": "+2/0", "above_valence_band_eV": 0.54, "below_conduction_band_eV": 0.96}]}, "ground_state": {"method": "r²SCAN+rVV10", "program": "our DFT code", "energy_above_hull_meV_per_atom": 30, "magnetic_order": "none"}, "repeats": [{"of": "the study of a defect in DD-RSH-CAM", "report": ["Where the record gives no value, any figure that this repeat has for it isn't a value either.", "Our DFT code repeated one DD-RSH-CAM run for each charge that counts, on the structure that was picked from VASP's runs, with its own PAW files. Counting from the valence-band top, it has (+2/0) at 0.51 eV (0.54 eV). VASP's values are in brackets. The gap, the step from the supercell's k-point to the true valence-band top and the permittivity weren't repeated. Our DFT code's orbitals weren't examined, so VASP's runs decide which states count.", "VASP finds no acceptor level, and the states that our DFT code repeated give none.", "The repeat doesn't remove any doubt that the notes give."], "run_times": {"this_calculation": ["Our DFT code, DD-RSH-CAM single point, 4 runs (1 k-point): from 3.1 min (48 atoms) to 7.4 min (47 atoms, spin-polarised, charged cell) on 16 vCPUs (AMD EPYC), summing to 17 min.", "pydefect, finite-size charge corrections, 2 runs: 3 s each on 4 vCPUs (AMD EPYC).", "Our DFT code, r²SCAN+rVV10 single point with band energies (8 atoms, 120 k-points, bands at 26 k-points): 14 s on 4 vCPUs (AMD EPYC).", "Together these used 4.6 vCPU-hours."]}}], "notes_on_the_results": {"notes": ["VASP then ran DD-RSH-CAM on three of the defect's structures and on the perfect cell, with the atoms held. Those are the states that were stable in r²SCAN or might become so, and the hybrid hasn't tested any other charge. The valence-band top is the perfect cell's highest level, moved by r²SCAN's step from its k-point to the true top, and the gap of 1.5 eV is DD-RSH-CAM's by our DFT code. DD-RSH-CAM's share of exact exchange falls from 100% at short range to 8% at long range, which is the inverse of the crystal's electronic permittivity, and is half way between at 0.4 Å.", "The study in r²SCAN has these doubts. A separate search, for the crystal's doping limits, found this defect lower, with a formation energy at the valence-band top of 2.76 eV at a charge of −1 and 3.82 eV at −2. So which charges are stable isn't settled, nor is any level or energy that this undercuts. The hybrid ran only on its structures, so a level beside a charge of −1 and −2 isn't settled here either.", "As the Fermi level rises through the gap, the defect's charge seems to go from +2 to 0. (+2/0) lies 0.54 eV above the valence-band top and 0.96 eV below the conduction-band bottom. It takes more than one electron at once (negative U), and there the charge +1 lies 0.18 eV higher. No negative state was found to be stable in the gap.", "Counting from the valence-band top, the study from r²SCAN+rVV10's energies, in HSE06's gap of 1.5 eV, has (+2/0) at 0.39 eV. That puts (+2/0) 1.15 eV below HSE06's conduction-band bottom.", "At a charge of +2, its 3 nearest Ge (at first 2.44 Å away) move by 0.5 to 0.8 Å outwards. At a charge of 0, its 3 nearest Ge (at first 2.44 Å away) move by up to 0.7 Å outwards and 0.7 Å inwards.", "No run was made at a negative charge, since the search stops where PBEsol shows no level of the defect's own for more electrons, so such a state isn't ruled out."]}, "run_times": {"this_property": ["Our DFT code, r²SCAN DFPT permittivity and Born charges with their ground state (8 atoms, 120 k-points, 360-point k-mesh for the density and further k-points of its own for the field's response): 80 s on 16 vCPUs (AMD EPYC).", "Our DFT code, RPA@r²SCAN dielectric matrix at one q-point with its ground state (8 atoms, 4 k-points, 746 empty bands, 150 eV screening cutoff): 14 s on 16 vCPUs (AMD EPYC).", "Our DFT code, DD-RSH-CAM single point (8 atoms, 96 k-points): 49 s on 16 vCPUs (AMD EPYC).", "Our DFT code, DD-RSH-CAM's screened stand-in single point with band energies (8 atoms, 96 k-points, bands at 4 k-points): 2.0 min on 16 vCPUs (AMD EPYC).", "Our DFT code, r²SCAN single point, 2 runs (8 atoms): 7 s (60 k-points) and 12 s (200 k-points) on 4 vCPUs (AMD EPYC).", "Our DFT code, r²SCAN single point with band energies, 3 runs (8 atoms): from 6 s (60 k-points, bands at 24 k-points) to 16 s (60 k-points, bands at 110 k-points) on 4 vCPUs (AMD EPYC), summing to 33 s.", "Our DFT code, HSE06 single point with band energies (8 atoms, 96 k-points, bands at 4 k-points): 1.8 min on 16 vCPUs (AMD EPYC).", "Our DFT code, r²SCAN DFPT Γ-point phonons, permittivity and Born charges with their ground state (8 atoms, 120 k-points, 360-point k-mesh for the density and further k-points of its own for the field's response): 2.0 min on 16 vCPUs (AMD EPYC).", "pydefect, finite-size charge corrections, 8 runs: 2 to 3 s each on 4 vCPUs, summing to 17 s.", "Its runs, timed or not, include those on the perfect crystal, and the semilocal search for the defect's structures."]}}